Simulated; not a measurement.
{"title": "Electromigration: the electrons' wind on Zr as it jumps into a vacancy of Zr2Si", "method": "Plane-wave PAW DFT, at 570 eV with a Fermi–Dirac smearing of 0.1 eV and no spin–orbit coupling, in a cell of 96 sites at the cold lattice. r²SCAN relaxed this named jump's ends, from shaken starts, and its path, by a nudged elastic band of five images that also tried three routes to the side, and searched its start and top for lower electronic states. Other routes through the crystal weren't searched here. On a spline through that band, and with no further relaxation, 11 images (half of them by symmetry) gave self-consistent Hamiltonians on 4×4×4 k-points, which the program projected on s, p and d orbitals on 2×2×2. The highest energy is that of a parabola through the top three. The wind is from our own script, and not from that program. It sets each Hamiltonian into the infinite crystal, solves for the scattered waves at the Fermi level (broadened by 0.06 eV) to all orders, fills them as a current would with one relaxation time for all, in both spins, and sums their work on the atom and its yielding neighbours. Between images it interpolates the Hamiltonians by a cubic, and takes more points of that wherever the force peaks. PBEsol and RPBE take the same path, scaled to each one's own volume of the crystal, and start from the same spin state. This is a jump in the bulk, whereas atoms in a thin line mostly move along its boundaries and faces.", "our tests": "From cells of 64 sites to ones of 108 or 125, r²SCAN's K changed by 1 to 11% for the own atoms of Al, Cu and Mo, by 9 µΩ·cm (over half of a value near zero) for Rh's, and by 40% for Ni in NiAl. From about 100 sites to twice as many, it changed by 7% for that jump and by 4% for one of Al in CuAl2. Twice as many images changed it by 2% or less for Mn in Cu and Nb in Al3Nb, by 3 and 12 µΩ·cm (17% and nearly all, of values near zero) for Ir in IrAl and Rh in RhSi, and by 6 to 48% for Co in Cu, Rh, Ir, W and Co2Si, whose electronic state seems to switch on the way. A band of 11 images changed it by at most 5% in five crooked jumps, and twice the broadening raised Mo's by 11%. On unrelaxed jumps in PBEsol, a rough second route through the program's own linear response gave the force at the top within about 15% in Cu and Al and 35% in Mo. The single relaxation time is untested, and matters most where electrons and holes nearly cancel.", "lab check": "This method missed its lab check. Against 14 firmly measured effective charges times resistivities, nearly all in noble or simple metals, the main method had the wrong sign in 1 (sodium, whose cold cell distorted), and erred by a factor of 1.7 on average, with a wrong sign counted as tenfold. Against 14 less certain ones it had the wrong sign in 4, and the factor was 3.3. In transition metals its sign was wrong in 3 of 4. Most measurements include the direct force, and laboratories differ severalfold. We found none for Ru, Mo, Rh, Ir, W or a compound.", "host": {"formula": "Zr2Si", "structure": "CuAl2 type", "space group": "I4/mcm (140)", "a, b and c in r²SCAN, Å": [6.627, 6.627, 5.302]}, "jump": {"sites": "from the Zr site to another", "length, Å": 3.17, "in units of a, b and c": [0.18, 0.18, -0.5], "its path, in r²SCAN": "With its copies this jump leads only along chains. By itself it then carries matter only that way, so K along the jump needn't be that of the drift."}, "result": {"about": "K is the current's work over the whole jump, divided by the jump's length, the charge e and the current density. It's negative where the atom is pushed along the electrons' flow, towards the anode, and K over the metal's resistivity is the wind's part of this jump's effective charge Z*. The field's direct force isn't in it. An element's measured Z* combines all the jumps that carry it through the crystal, and a solute's also has the flow of vacancies around it.", "the wind's coefficient K, in µΩ·cm, for a current along the jump": {"r²SCAN": 414, "PBEsol": 481, "RPBE": 482}, "K with the Fermi level 0.05 eV lower and higher, in r²SCAN": [395, 423], "direction": "As calculated, with the current along the jump, the wind pushes it against the electrons' flow in each method, and their range is 15% of their mean. K's real sign may be the opposite, since this method often had the wrong sign against the few, uncertain measurements in transition metals. This record's doubts may reach the sign too.", "K for other currents, over the jump's length in their direction, in r²SCAN": {"along c": 261, "across c": 775}, "the size of its mean force at 10 MA/cm², in r²SCAN, eV/µm": 0.41, "the highest energy over the start, with no current, eV": {"r²SCAN": 1.77, "PBEsol": 1.66, "RPBE": 1.56}, "rates": {"about": "The common logarithm of (kT/h) exp(−E/kT), per second, for this jump once the vacancy is there, with the highest energy as E. The prefactor is assumed, so it may be a power of ten or two off. In our tests, larger cells changed such barriers by up to 7%, or by up to about 2.5 powers of ten at 105 °C.", "105 °C": {"r²SCAN": -10.7, "PBEsol": -9.2, "RPBE": -7.9}, "400 °C": {"r²SCAN": -0.1, "PBEsol": 0.7, "RPBE": 1.5}}}, "along the path, in r²SCAN": {"the atom's progress along the jump at each image, Å": [0.04, 0.31, 0.6, 0.92, 1.25, 1.58, 1.91, 2.24, 2.56, 2.86, 3.13], "energy at each image, eV": [0.0, 0.19, 0.59, 1.08, 1.55, 1.77, 1.55, 1.08, 0.59, 0.19, 0.0], "K in each stretch between images, µΩ·cm": [388, 460, 549, 390, 334, 333, 390, 549, 460, 388], "its nearest atoms in r²SCAN, Å": {"at the start": ["2 Si at 2.80", "2 Si at 2.83", "1 Zr at 2.97", "1 Zr at 3.15"], "at the top": ["2 Si at 2.61"]}, "its moment at each image, μB": [0.1, 0.1, -0.2, 0.0, 0.0, 0.0, 0.0, 0.0, -0.2, 0.1, 0.1], "the whole defect's resistivity, µΩ·cm per at.%": {"by our script, with Ziman's formula, along the jump": {"at the start": 51.1, "at the middle image": 75.4}, "at the start, as a mean over directions": {"by that formula": 77.8, "by the program's own solver, in r²SCAN": 73.2}}}, "doubts": ["Some of these results are doubtful; see the notes after them."], "series": ["The electrons' wind on the host atoms in conductors for wiring"], "structures, in r²SCAN": {"crystal": {"primitive vectors, Å": [[0.0, 0.0, -5.3025], [3.3133, -3.3133, -2.6512], [-3.3133, -3.3133, 2.6512]], "atoms, Å": ["Zr 1.0452 -2.2681 -2.6512", "Zr -1.0452 -2.2681 0", "Zr 1.0452 -4.3585 -5.3025", "Zr -1.0452 -4.3585 -2.6512", "Si 0 0 -1.3256", "Si 0 0 -3.9768"], "supercell, in primitive vectors": [[0, 2, 2], [-2, 2, -2], [-1, 0, 2]]}, "the jump's two sites, Å": [[1.0452, -2.2681, -2.6512], [2.2681, -1.0452, -5.3025]], "the atom and its nearest at the start, from its first site": ["Zr 0.028 0.027 -0.02", "Si 2.271 -1.021 -1.334", "Si -1.02 2.271 -1.334", "Si 2.273 -1.052 1.329", "Si -1.051 2.273 1.329", "Zr -2.074 -2.074 -0.012", "Zr 1.224 1.224 2.636", "Zr 0.008 -2.115 -2.652", "Zr -2.085 0.005 2.638", "Zr -2.115 0.007 -2.653", "Zr 0.006 -2.085 2.639", "Zr 3.332 1.223 0.052", "Zr 1.224 3.331 0.051", "Zr 1.228 -3.308 -0.008", "Zr -3.308 1.228 -0.007", "Si -1.019 2.27 -3.971", "Si 2.271 -1.021 -3.97"], "the atom and its nearest at the top, from its first site": ["Zr 0.611 0.611 -1.326", "Si 2.458 -1.235 -1.325", "Si -1.235 2.457 -1.326", "Zr -2.156 0.01 -2.69", "Zr 3.379 1.213 0.039", "Zr 1.215 3.38 0.038", "Zr 0.008 -2.157 -2.689", "Si 2.275 -1.041 -3.928", "Si -1.052 2.264 1.277", "Si -1.041 2.277 -3.93", "Si 2.264 -1.054 1.278", "Zr 3.228 3.229 -2.627", "Zr -2.005 -2.006 -0.024", "Zr 0.03 0.03 -5.192", "Zr 1.193 1.193 2.541", "Zr -3.322 1.229 -0.01", "Zr 1.229 -3.322 -0.01", "Zr -0.006 4.545 -2.641", "Zr 4.545 -0.007 -2.641"]}, "notes_on_the_results": {"doubts": ["The search found moments, which the wind's runs have, but the path was relaxed without them."]}, "run_times": ["r²SCAN relaxation of the perfect crystal (6 atoms): 19 s on 8 vCPUs (Intel Xeon).", "r²SCAN relaxations and nudged elastic band in the DFT code (95 atoms): 11,947 s on 16 vCPUs (Intel Xeon).", "r²SCAN single points along a jump, with their models in local orbitals, in the DFT code (95 atoms): 8,025 s on 16 vCPUs (Intel Xeon 6975P-C).", "PBEsol stresses of the perfect crystal, for its volume, in the DFT code (6 atoms): 87 s on 8 vCPUs (Intel Xeon).", "PBEsol single points along a jump, with their models in local orbitals, in the DFT code (95 atoms): 5,209 s on 16 vCPUs (Intel Xeon).", "RPBE stresses of the perfect crystal, for its volume, in the DFT code (6 atoms): 87 s on 8 vCPUs (Intel Xeon).", "RPBE single points along a jump, with their models in local orbitals, in the DFT code (95 atoms): 3,616 s on 16 vCPUs (Intel Xeon).", "r²SCAN residual resistivity in the DFT code, in which at least one calculation stopped for want of memory: 986 s on 16 vCPUs (Intel Xeon).", "r²SCAN residual resistivity in the DFT code (95 atoms): 52 s on one H100."]}